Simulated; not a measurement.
{"formula": "Ba0.969Ru0.031O", "space_group": "Fm-3m", "property": "random alloy", "of": {"alloy": "Ba1-xRuxO", "x": 0.031}, "method": {"name": "r²SCAN on a special quasirandom cell of 64 atoms, at 0 K and without the entropy of mixing; the gap is HSE06's without spin–orbit coupling, from that cell's highest filled level to its lowest empty one", "program": "The DFT code, and icet 4.0 for the arrangement", "known_error": "In our one test on a magnet of a 4d or 5d metal HSE06's gap was about 2 eV wider than the measured one, and in 44 magnetic insulators of 3d metals it missed by 0.7 eV on average."}, "notes": ["The gap is that of one small arrangement, whose outermost levels may lie on a few atoms, so it can differ in a larger cell.", "In our tests two codes' mixing energies differed by up to 1.3 meV per atom, which here would be 0.09 eV in the interaction parameter.", "The cell's spins were started in the antiferromagnetic order that was found for RuO. No other start was tried, so a lower state may exist, and a real alloy's spins may be disordered. The mixing energy is taken from each end member's own lowest state, which for BaO has no moments.", "Without a U, r²SCAN's gap in a compound with moments on an open d shell can be several times too narrow, or missing.", "HSE06 can hold up the moments of an open d shell, and open a false gap in a compound that is really a metal, or make a real gap far too wide.", "r²SCAN can choose the wrong magnetic order for an end member, or give one to a crystal that really has none.", "Spin–orbit coupling is left out, though it is strong on Ru, and can change or remove the moments, and with them the order and any gap.", "The cell holds a single Ru atom, so it shows an isolated impurity and no clusters.", "The distances are means over each shared site's 6 nearest atoms.", "The formation energy is relative to bcc Ba, hcp Ru and O₂ molecules."], "caution": "Some of these results are doubtful; see the notes after them.", "values": {"band_gap_eV": 1.63, "mixing_energy_meV_per_atom": 10.4, "interaction_parameter_eV_per_shared_site": 0.69, "formation_energy_eV_per_atom": -2.664, "net_spin_moment_μB_per_atom": 0.03, "mean_sizes_of_spin_moments_in_atomic_spheres_μB": {"Ru": 1.28}, "density_g_per_cm3": 6.01, "volume_Å3_per_atom": 21.04, "volume_above_vegards_law_percent": 0.8, "mean_nearest_neighbour_distances_Å": {"Ba–O": 2.78, "Ru–O": 2.56}}, "structure": {"cell": {"a": 5.522}, "sites": [[{"Ba": 0.969, "Ru": 0.031}, "4a", 0, 0, 0], ["O", "4b", 0.5, 0.5, 0.5]], "relaxed_in": "r²SCAN", "starting_structure": "one between the relaxed BaO and RuO, both begun in the structure of BaO, which is a measured one from the Crystallography Open Database"}, "ground_state": {"method": "r²SCAN", "program": "dft", "energy_above_hull_meV_per_atom": 48}, "notes_on_the_results": {"notes": ["RuO relaxes far from this structure, into space group R-3m, and the mixing energy and Vegard's law are taken from that form.", "By a learned potential, RuO would distort in this structure and gain 309 meV per atom. Its energy and volume leave that out, while the alloy's cell was free to distort, so the mixing energy may be too low, and the departure from Vegard's law may be the distortion's.", "Among measured and predicted phases the hull is of BaO (Fm-3m), Ba2RuO4 (I4/mmm) and Ru, and lies 38 meV per atom below those end members.", "One atom has most of the cell's spin, so the net moment is an isolated impurity's, and tells of no order.", "The structure is the supercell's average, in BaO's symmetry, and the atoms lie up to 0.72 Å from its sites. A learned potential took the relaxation's first steps, and DFT finished it."]}, "run_times": {"this_property": ["The learned potential PET-MAD, first guess at the structure, which DFT may not use, 2 runs (2 atoms): 8 to 9 s each on 4 vCPUs.", "r²SCAN single point, 2 runs (2 atoms): 4 s (6×6×6 k-mesh, spin-polarised) and 4 s (1,024 k-points) on 4 vCPUs (Intel Xeon).", "r²SCAN relaxation (2 atoms, 6×6×6 k-mesh, 4 steps): 5 s on 4 vCPUs (Intel Xeon).", "r²SCAN single point with band energies, 3 runs (2 atoms, 6×6×6 k-mesh): from 4 s (bands at 17 k-points) to 5 s (bands at 68 k-points) on 4 vCPUs (Intel Xeon), summing to 13 s.", "r²SCAN single point, 20 runs: from 4 s (2 atoms, 9×9×9 k-mesh, light settings) to 12 s (8 atoms, 256 k-points, spin-polarised, light settings) on 4 vCPUs (Intel Xeon), summing to 2.5 min.", "r²SCAN single point, 2 runs (8 atoms, 1,323 k-points, spin-polarised): 6 to 15 s each on 16 vCPUs (Intel Xeon).", "r²SCAN single point (64 atoms, 144 k-points, spin-polarised): 9.4 min on 32 vCPUs (Intel Xeon).", "r²SCAN relaxation, 6 runs (2 atoms): from 11 s (16×16×16 k-mesh, spin-polarised, 6 steps) to 35 s (16×16×16 k-mesh, spin-polarised, 16 steps) on 4 vCPUs (Intel Xeon), summing to 1.8 min.", "r²SCAN relaxation, 7 runs (spin-polarised): from 4 s (8 atoms, 484 k-points, 6 steps) to 17 min (64 atoms, 40 k-points, 7 steps) on 16 vCPUs, summing to 18 min.", "r²SCAN single point with band energies (8 atoms, 1,323 k-points, bands at 266 k-points, spin-polarised): 17 s on 16 vCPUs (Intel Xeon).", "r²SCAN single point with band energies, 2 runs (64 atoms, 144 k-points, spin-polarised): 12 min (bands at 38 k-points) and 19 min (bands at 93 k-points) on 32 vCPUs (Intel Xeon).", "The learned potential PET-OMat, relaxations of the shaken end members, with the choice of their supercell (64 atoms): 51 s on 4 vCPUs (Intel Xeon).", "icet and the learned potential PET-OMat, search for a special quasirandom structure, and its relaxation to start DFT from (64 atoms): 24 s on 4 vCPUs (Intel Xeon).", "r²SCAN relaxation, unconverged, 3 runs (64 atoms, 40 k-points, spin-polarised, 6 steps): 18 to 25 min each on 16 vCPUs (Intel Xeon), summing to 67 min.", "HSE06 single point with band energies (64 atoms, 4 k-points, bands at 3 k-points, spin-polarised): 4.9 min on 32 vCPUs (Intel Xeon).", "Together these used 47 vCPU-hours.", "Its runs, timed or not, include those on its pure end members."]}}